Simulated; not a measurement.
{"formula": "Rb2CuNiO4", "space_group": "Fdd2", "property": "altermagnetism and spin splitting", "method": {"name": "r²SCAN+U (U = 3 eV on Cu and 2.4 eV on Ni)", "program": "dft", "known_error": "Its classing of a given order agreed with a second analysis for all 137 antiferromagnets in our tests, so it is as sure as the calculated order and structure."}, "notes": ["These values belong to the calculated collinear order, which may well not be the real one, and another order would have others.", "The remaining notes are on the crystal's structure and ground state.", "In our tests on oxides, the gap in r²SCAN with a U missed measured ones by 0.5 eV on average, and was about as often too wide as too narrow.", "r²SCAN+U can choose the wrong magnetic order, or give one to a crystal that really has none.", "With a U, an order of the d orbitals can distort a crystal far more than it really does."], "values": {"is_altermagnet": false, "largest_spin_moment_within_a_sphere_μB": 0.87, "best_other_order_less_best_altermagnet_meV_per_magnetic_atom": -1.2}, "structure": {"cell": {"a": 5.368, "b": 13.42, "c": 18.744}, "sites": [["Rb", "8a", 0, 0, 0], ["Rb", "8a", 0, 0, 0.3354], ["Cu", "8a", 0, 0, 0.1672], ["Ni", "8a", 0, 0, 0.6658], ["O", "16b", 0.0048, 0.3394, 0.9209], ["O", "16b", 0.0045, 0.3425, 0.413]], "relaxed_in": "r²SCAN+U (U = 3 eV on Cu and 2.4 eV on Ni)", "starting_structure": "a calculated one from the Alexandria database"}, "ground_state": {"method": "r²SCAN+U", "program": "dft", "energy_above_hull_meV_per_atom": 105, "magnetic_order": "antiferromagnetic"}, "notes_on_the_results": {"notes": ["In the calculated order, spins are opposed in all of the Ni–Ni pairs at 5.37 Å and in 1/4 at 5.92 Å. The real crystal's pattern can be another.", "It isn't an altermagnet, since a translation takes one spin's atoms to the other's, which makes the two spins' bands the same at every k-point. Of the orders that were searched, the best altermagnet lies 1.2 meV per Ni higher. That compares the best order of each sort on the structure and k-points of the search's rougher runs, and so leaves out what each gains by relaxing.", "The remaining notes are on the crystal's structure and ground state.", "The crystal's structure is within 0.1 Å of space group Fddd.", "The crystal's relaxation began in space group Fddd with 16 atoms in the primitive cell, and didn't keep that symmetry."]}}